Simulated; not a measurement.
{"formula": "Sc6TeSe3S2", "space_group": "C2/m", "property": "orbital make-up of the electronic states", "method": {"name": "r²SCAN, with Löwdin's projections of the states", "program": "our DFT code", "known_error": "In our tests on 61 crystals, our DFT code and VASP agreed within 0.05 eV on a centre and 1 point on a share nine times in ten, but another choice of orbitals often changes a share by 10 to 60% of itself, and typically moves a centre by 0.1 eV, or by 0.3 for an early metal's d and 0.7 for a metal's p."}, "notes": ["Our DFT code projects the states on free atoms' orbitals, made orthogonal by Löwdin's method, and our own script averages over energy, so counts and shares are approximate.", "A shell's centre is the mean energy of the middle 80% of its filled states, over all its element's atoms, and its marks are the means around their 10% and 90% points. Its count includes its share of the bonds, so a formally empty shell has one too.", "Energies are from the Fermi level, and states are counted down to −17 eV. A shell may have gaps between its marks, so its centre is a mean and needn't be a level. Weight in a distant band can pull a mark far out, and the centre too.", "Densities of states are of both spins, and are converged to about 5%, except beside narrow peaks and in dips. Those at the Fermi level are averaged over about 0.1 eV, so beside a steep edge they take in its tail.", "The rest of the states lies in shells that aren't named, such as most elements' outer s, or in no orbital, as between the atoms. Most metals' empty p shells aren't projected on, so their neighbours' counts and shares take in part of that weight.", "The d shell of Sc is wide enough to take in part of the neighbours' states, so its weight in the filled states and at the Fermi level can be too high.", "These states are calculated without spin–orbit coupling, which would split Se 4p and Te 5p."], "values": {"filled_shells": {"Sc 3d": {"electrons_per_atom": 2.0, "centre_eV": -3.21, "lower_mark_eV": null, "upper_mark_eV": -0.2}, "Te 5s": {"electrons_per_atom": 1.7, "centre_eV": -13.02, "lower_mark_eV": -13.3, "upper_mark_eV": -12.0}, "Te 5p": {"electrons_per_atom": 4.7, "centre_eV": -4.55, "lower_mark_eV": -6.5, "upper_mark_eV": -3.1}, "Se 4p": {"electrons_per_atom": 4.8, "centre_eV": -4.93, "lower_mark_eV": -6.5, "upper_mark_eV": -3.6}, "S 3p": {"electrons_per_atom": 4.7, "centre_eV": -5.86, "lower_mark_eV": -6.9, "upper_mark_eV": -4.7}}, "states_at_the_fermi_level_per_eV_per_atom": 0.58, "mean_states_per_eV_per_atom_in_ranges_from_the_fermi_level": {"−1.5 to 0 eV": 0.32, "−0.3 to 0 eV": 0.5, "0 to 0.3 eV": 0.61, "0 to 1.5 eV": 1.13}, "shares_at_the_fermi_level_percent": {"Sc 3d": 86, "Se 4p": 3, "S 3p": 2, "Te 5p": 1, "the rest": 8}, "states_at_the_fermi_level_per_eV_per_atom_of_its_element": {"Sc 3d": 1.0, "Te 5s": 0.006, "Te 5p": 0.056, "Se 4p": 0.073, "S 3p": 0.054}}, "structure": {"cell": {"a": 16.85, "b": 3.854, "c": 7.746, "beta": 103.75}, "sites": [["Sc", "4i", 0.1729, 0, 0.5685], ["Sc", "4i", 0.1766, 0, 0.1223], ["Sc", "4i", 0.4859, 0, 0.7201], ["Te", "2a", 0, 0, 0], ["Se", "2c", 0, 0, 0.5], ["Se", "4i", 0.3382, 0, 0.1639], ["S", "4i", 0.3298, 0, 0.659]], "relaxed_in": "r²SCAN", "starting_structure": "a calculated one from the Alexandria database"}, "ground_state": {"method": "r²SCAN", "program": "our DFT code", "energy_above_hull_meV_per_atom": 88, "magnetic_order": "none"}, "notes_on_the_results": {"notes": ["Part of Sc 3d lies far down, among the s bands, which pull its lower mark down to −9.0 eV, so that isn't given as a value.", "Within 1.5 eV of the Fermi level the density of states, per eV and atom and averaged over about 0.1 eV, is highest (2.14) at the upper end of that range. Within 1.5 eV of the Fermi level it is lowest (0.11) at the lower end of that range."]}, "run_times": {"this_property": ["Our DFT code, r²SCAN single point with density of states (12 atoms, 500 k-points, 2,916-point k-mesh for the density of states): 1.9 min on 16 vCPUs (Intel Xeon)."]}}